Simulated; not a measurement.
{"formula": "Ba2La2MnW2O12", "space_group": "R-3m", "property": "electric field gradients and quadrupole couplings", "method": {"name": "r²SCAN+U (U = 1.7 eV on Mn and 3 eV on W)", "program": "dft", "known_error": "In our tests on 74 crystals, none a known magnet or with a U, 83 quadrupole couplings lay typically 10% from the measured ones, but small ones can be far off, and in four salts with nearly degenerate d orbitals Fe's Mössbauer splittings were mostly 1.6 to 3 times too large."}, "notes": ["The gradients are for atoms at rest. Vzz is the tensor's principal value of largest size. A coupling is the size of eQVzz/h, for the isotope's tabulated quadrupole moment Q (Stone, IAEA, INDC(NDS)-0833, 2021). A site's number counts its element's sites in the structure's order.", "Spin–orbit coupling is left out, which can move the gradients at and beside W. In our tests it moved some heavy elements' by next to nothing, and Bi's in Bi₂Se₃ by over half.", "We haven't compared a gradient at W with measurement, so the known error doesn't cover it.", "The gradients are those of the magnetic state, whose order, uneven filling of the orbitals or slight distortion can give a site a gradient or an asymmetry that the structure's symmetry forbids. Where it makes a site's atoms differ, the largest is given. An NQR line leaves out the hyperfine field of that order, which would split it.", "The remaining notes are on the crystal's structure and ground state.", "In our tests on oxides of divalent Mn or Ni, the gap in r²SCAN with a U was mostly too narrow, by up to 1.8 eV.", "r²SCAN+U can choose the wrong magnetic order, or give one to a crystal that really has none."], "values": {"sites": {"Ba": {"Vzz_1e21_V_per_m2": 1.37, "asymmetry": 0.0, "isotope": "137Ba", "quadrupole_coupling_size_MHz": 7.85, "highest_NQR_line_MHz": 3.92}, "La": {"Vzz_1e21_V_per_m2": -11.4, "asymmetry": 0.0, "isotope": "139La", "quadrupole_coupling_size_MHz": 57.0, "highest_NQR_line_MHz": 12.2}, "Mn": {"Vzz_1e21_V_per_m2": 2.98, "asymmetry": 0.01, "Vzz_axis": "along c", "isotope": "55Mn", "quadrupole_coupling_size_MHz": 23.8, "highest_NQR_line_MHz": 7.13}, "W": {"Vzz_1e21_V_per_m2": 15.5, "asymmetry": 0.0}, "O1": {"Vzz_1e21_V_per_m2": 2.26, "asymmetry": 0.41, "isotope": "17O", "quadrupole_coupling_size_MHz": 1.4, "highest_NQR_line_MHz": 0.407}, "O2": {"Vzz_1e21_V_per_m2": -1.53, "asymmetry": 0.22, "isotope": "17O", "quadrupole_coupling_size_MHz": 0.95, "highest_NQR_line_MHz": 0.282}}}, "structure": {"cell": {"a": 5.72, "c": 27.397}, "sites": [["Ba", "6c", 0, 0, 0.1335], ["La", "6c", 0, 0, 0.2942], ["Mn", "3a", 0, 0, 0], ["W", "6c", 0, 0, 0.4202], ["O", "18h", 0.1517, 0.8483, 0.6277], ["O", "18h", 0.1656, 0.8344, 0.4513]], "relaxed_in": "r²SCAN+U (U = 1.7 eV on Mn and 3 eV on W)", "starting_structure": "a calculated one from the Materials Project"}, "ground_state": {"method": "r²SCAN+U", "program": "dft", "energy_above_hull_meV_per_atom": 41, "magnetic_order": "antiferromagnetic"}, "notes_on_the_results": {"notes": ["By Löwdin's projections, Mn's d orbitals hold 5.24 electrons, and dxy + dx²−y² − (dxz + dyz)/2 − dz² is +0.02, with z along the axis of Vzz. These counts move charge from anions to cations, so they compare only between sites with like neighbours, and to about 0.03 electron. A positive imbalance makes Vzz more positive, but uneven p orbitals, which aren't counted, often outweigh it."]}, "run_times": {"this_property": ["r²SCAN+U single point with electric field gradients (38 atoms, 100 k-points, spin-polarised): 2.3 min on 16 vCPUs (AMD EPYC).", "r²SCAN+U single point (38 atoms, 100 k-points, spin-polarised): 1.9 min on 16 vCPUs (AMD EPYC).", "Together these used 66 vCPU-minutes."]}}